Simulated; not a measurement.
{"molecule": "Mo(CO)2(PMe3)", "what": "The cross section and rate for the ionisation of dicarbonyl(trimethylphosphine)molybdenum by electrons, with its polarisability, in the gas", "formula": "C5H9MoO2P", "ligands": {"CO": "carbonyl", "PMe3": "trimethylphosphine"}, "about": "Each species is calculated as one molecule in vacuum, in its lowest form found. Molecules are chosen to fill series, and some have never been made.", "series": ["The ions of M(CO)2(PMe3), in the gas", "The ions of Mo(CO)2L (L neutral), in the gas", "The ions of Mo(CO)ₙ(PMe3), in the gas"], "method": {"structure": "The lowest form found of the neutral, a singlet, from starts that the learned potential OrbMol-v2 proposed. It was relaxed in ωB97X-D3(BJ), in PySCF.", "cross_section": "The binary-encounter-Bethe (BEB) model of Kim and Rudd (Phys. Rev. A 50, 3954), a formula with no fitted constant, on the binding and kinetic energies of Hartree–Fock orbitals from PySCF 2.15.1. Those are in def2-TZVP. The level with the largest share (100%) of the orbital that ωB97X-D3(BJ)'s ion lacks is moved to ωB97M-V's vertical ionisation energy, as is any that lies above that, and the others keep Hartree–Fock's energies, which are often too deep. The rates depend strongly on those levels, so they're rougher than the peak. It's the total over all the ions that a collision gives, but leaves out excitation followed by autoionisation. Orbitals of like energies are listed together. Atoms beyond Ne have that basis uncontracted, and SBKJC core potentials, after Huo and Kim (Chem. Phys. Lett. 319, 576). Ionisation from those cores is left out.", "on_G₀W₀'s_levels": "The same sum, on ωB97X-D3(BJ)'s orbitals in that basis, with their binding energies from PySCF's G₀W₀ (density-fitted, by analytic continuation), and with no level moved. Each estimates a band of the photoelectron spectrum, without spin–orbit coupling, though beyond about 20 eV a real band often breaks up into satellites. Levels that DFT puts deeper than 40 eV only keep DFT's energies, and are marked so. A level's make-up is Löwdin's, in the free atoms' orbitals.", "dipole_and_polarisability": "ωB97M-V without its VV10 term, in PySCF, with all electrons in x2c-TZVPPall and diffuse functions. The polarisability is the electronic part alone, from the dipole in small static fields."}, "checks_against_measurements": ["On 1 measured peak cross section of a transition metal's compound, BEB on Hartree–Fock's levels is off by 0.30 Å² (2.0%), but that is too few to judge. BEB on G₀W₀'s levels is off by 9.7%.", "The rates, and the cross sections away from the peak, aren't checked.", "On 23 measured first photoelectron bands of transition metals' compounds (mostly closed shells), G₀W₀ is off by a mean of 0.25 eV (2.6%) and at most 0.7 eV, which passes the limit of 5% that was set beforehand. Their deeper levels aren't checked.", "On 16 measured polarisabilities (of hydrides, halides, three metallocenes and OsO4), ωB97M-V is off by a mean of 0.31 Å³ (3.6%), which passes the limit of 6% that was set beforehand, as do its trends. It had no case like this one, so this counts as unchecked."], "vertical_ionisation_energy_eV": {"ωB97M-V": 6.74, "PBE0-D3(BJ)": 6.84, "r²SCAN-D4": 6.85, "B2GP-PLYP-D3(BJ)": 7.08}, "Hartree–Fock_orbitals_[binding_eV,kinetic_eV,electrons]": [[7.5, 44.8, 4, "moved to the ionisation energy"], [7.8, 46.0, 2], [10.9, 28.0, 2], [12.9, 29.0, 4], [14.7, 35.7, 4], [14.9, 48.1, 2], [15.3, 37.3, 4], [15.5, 46.3, 6], [16.0, 42.5, 2], [16.2, 25.7, 2], [16.3, 29.8, 2], [16.8, 27.4, 2], [19.8, 33.9, 2], [19.9, 67.8, 2], [20.3, 52.8, 2], [25.7, 33.5, 4], [28.2, 24.9, 2], [38.5, 75.9, 4], [48.7, 48.9, 6], [79.7, 32.4, 2], [306.4, 436.0, 10], [559.7, 794.4, 4]], "BEB_cross_section_Å²": {"8 eV": 0.712, "10 eV": 2.15, "12 eV": 3.51, "15 eV": 5.65, "20 eV": 10.6, "30 eV": 17.9, "50 eV": 23.7, "70 eV": 24.9, "100 eV": 24.2, "200 eV": 19.3, "500 eV": 11.4, "1000 eV": 6.91}, "its_peak": {"eV": 73, "Å²": 24.9}, "BEB_rate_coefficient_for_Maxwellian_electrons_m³_per_s": {"kT = 2 eV": {"value": 2.3e-15, "with_the_methods'_highest_and_lowest_ionisation_energies": [1.9e-15, 2.3e-15]}, "kT = 3 eV": {"value": 1.1e-14, "with_the_methods'_highest_and_lowest_ionisation_energies": [9.5e-15, 1.1e-14]}, "kT = 5 eV": {"value": 4.7e-14, "with_the_methods'_highest_and_lowest_ionisation_energies": [4.4e-14, 4.7e-14]}, "kT = 10 eV": {"value": 2e-13, "with_the_methods'_highest_and_lowest_ionisation_energies": [1.9e-13, 2e-13]}}, "on_G₀W₀'s_levels": {"G₀W₀_levels_[binding_eV,kinetic_eV,electrons,make-up]": [[6.8, 46.6, 4, "71% Mo 4d"], [7.2, 48.9, 2, "65% Mo 4d, 23% O 2p"], [10.1, 29.4, 2, "44% P 3p"], [12.0, 29.7, 4, "58% C 2p"], [13.0, 51.8, 2, "43% O 2p, 27% C 2p"], [13.4, 41.4, 4, "42% C 2p, 28% O 2p"], [13.5, 49.4, 4, "39% O 2p, 31% C 2p"], [13.8, 44.1, 4, "44% O 2p, 40% C 2p"], [14.3, 27.9, 2, "58% C 2p, 34% H 1s"], [14.3, 39.1, 2, "45% C 2p, 33% O 2p"], [15.0, 26.0, 4, "55% C 2p, 27% H 1s"], [15.4, 25.2, 2, "54% C 2p, 27% H 1s"], [16.9, 64.4, 4, "42% O 2p, 23% C 2s"], [18.0, 24.9, 2, "36% C 2p, 25% P 3s"], [22.5, 34.3, 4, "52% C 2s, 36% H 1s"], [24.4, 24.4, 2, "41% C 2s, 24% H 1s"], [32.1, 77.0, 4, "58% O 2s"], [43.4, 49.2, 6, "97% Mo 4p", "DFT's"], [70.3, 32.8, 2, "94% Mo 4s", "DFT's"], [280.2, 435.4, 10, "99% C 1s", "DFT's"], [523.0, 793.7, 4, "100% O 1s", "DFT's"]], "BEB_cross_section_Å²": {"8 eV": 0.769, "10 eV": 2.21, "12 eV": 3.7, "15 eV": 6.69, "20 eV": 12.8, "30 eV": 21.0, "50 eV": 27.2, "70 eV": 28.4, "100 eV": 27.4, "200 eV": 21.6, "500 eV": 12.6, "1000 eV": 7.65}, "its_peak": {"eV": 70, "Å²": 28.4}, "BEB_rate_coefficient_for_Maxwellian_electrons_m³_per_s": {"kT = 2 eV": 2.5e-15, "kT = 3 eV": 1.2e-14, "kT = 5 eV": 5.5e-14, "kT = 10 eV": 2.3e-13}, "agreement": "Its first level, at 6.75 eV, is within 1% of ωB97M-V's vertical ionisation energy. Its peak is 14% above that on Hartree–Fock's levels, and its rate at kT = 3 eV is 12% above theirs."}, "in_ωB97M-V": {"dipole_moment_D": 6.17, "mean_polarisability_Å³": 20.4}, "atoms_in_ωB97X-D3(BJ)_Å": "Mo 0.000 0.000 0.000; C 1.640 0.924 -0.026; O 2.628 1.549 -0.074; C 0.187 -0.195 -1.863; O 0.296 -0.253 -3.026; C -1.068 3.239 0.907; P -0.960 2.042 -0.475; C -0.140 3.041 -1.756; C -2.689 2.023 -1.078; H -1.532 4.188 0.594; H -1.660 2.808 1.729; H -0.053 3.441 1.280; H -0.662 3.998 -1.914; H 0.898 3.234 -1.450; H -0.120 2.473 -2.696; H -2.735 1.426 -2.002; H -3.341 1.550 -0.328; H -3.063 3.037 -1.287", "run_times": ["ωB97X-D3(BJ) relaxations of a neutral species, with its vibrations, and its single points in four functionals and with spin–orbit coupling, and its ions at that structure, its Hartree–Fock orbitals and its dipole in small fields, in PySCF (18 atoms): 3,523 s on 8 vCPUs (AMD EPYC).", "ωB97X-D3(BJ) single points of a neutral and its cation, with the neutral's Hartree–Fock orbitals and G0W0 levels, in PySCF (18 atoms): 268 s on 8 vCPUs (AMD EPYC)."]}